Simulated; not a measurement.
{"formula": "ZnAu2F8", "space_group": "P4/mcc", "property": "electric field gradients and quadrupole couplings", "method": {"name": "r²SCAN", "program": "dft", "known_error": "These runs use's own PAW data, which differ from the ground state's."}, "notes": ["The gradients are for atoms at rest. Vzz is the tensor's principal value of largest size. A coupling is the size of eQVzz/h, for the isotope's tabulated quadrupole moment Q (Stone, IAEA, INDC(NDS)-0833, 2021).", "Spin–orbit coupling is left out, which can move the gradients at and beside Au. In our tests it moved some heavy elements' by next to nothing, and Bi's in Bi₂Se₃ by over half.", "The remaining notes are on the crystal's structure and ground state.", "In our tests on compounds of Rh, Ir, Pd, Pt or Au with oxygen or a halogen, the gap in r²SCAN was typically 30 to 50% narrower than HSE06's, which may itself be too wide."], "values": {"sites": {"Zn": {"Vzz_1e21_V_per_m2": 1.36, "asymmetry": 0.0, "isotope": "67Zn", "quadrupole_coupling_size_MHz": 4.02, "highest_NQR_line_MHz": 1.21}, "Au": {"Vzz_1e21_V_per_m2": -23.8, "asymmetry": 0.15, "Vzz_axis": "at right angles to c", "isotope": "197Au", "quadrupole_coupling_size_MHz": 315, "highest_NQR_line_MHz": 158}, "F": {"Vzz_1e21_V_per_m2": 22.3, "asymmetry": 0.2}}}, "structure": {"cell": {"a": 5.623, "c": 9.868}, "sites": [["Zn", "2a", 0, 0, 0.25], ["Au", "4e", 0, 0.5, 0], ["F", "16n", 0.1415, 0.2954, 0.1359]], "relaxed_in": "r²SCAN", "starting_structure": "a guess, made by putting other elements into another crystal's structure, and relaxing or resizing it with learned potentials"}, "ground_state": {"method": "r²SCAN", "program": "dft", "energy_above_hull_meV_per_atom": 24, "magnetic_order": "none"}, "notes_on_the_results": {"notes": ["Among the atoms of Au, Vzz lies along 4 different directions.", "By Löwdin's projections in the DFT code, Au's d orbitals hold 8.82 electrons, and dxy + dx²−y² − (dxz + dyz)/2 − dz² is −0.92, with z along the axis of Vzz. These counts move charge from anions to cations, so they compare only between sites with like neighbours, and to about 0.03 electron. A positive imbalance makes Vzz more positive, but uneven p orbitals, which aren't counted, often outweigh it.", "The gradient at Au is less sure than the known error says. Those of linear gold(I) were 11 to 38% too small, and those of square-planar gold(III) up to 1.9 mm/s off, most of all where the measured one is near zero.", "The remaining notes are on the crystal's structure and ground state.", "The crystal lies 24 meV per atom above another structure of this formula, a measured one (COD 1510406) in space group P2_1/c."]}, "run_times": {"this_property": ["r²SCAN single point with electric field gradients (22 atoms, 128 k-points): 16 s on 4 vCPUs (Intel Xeon).", "r²SCAN single point (22 atoms, 128 k-points): 19 s on 4 vCPUs (AMD EPYC).", "Together these used 2.3 vCPU-minutes."]}}